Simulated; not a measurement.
{"formula": "PdSnSe3", "space_group": "C2/m", "property": "electronic permittivity and Born charges", "method": {"name": "HSE06 perturbation theory, with the ions held, on the structure from r²SCAN+rVV10", "program": "dft", "known_error": "In our tests of HSE06 on 19 crystals without moments, the electronic permittivity was typically 2% from the measured one, and at worst 35% too low."}, "notes": ["The indices and the reflectance, at normal incidence, hold well below the gap and above the vibrations, and the polarisability is by Clausius and Mossotti's relation. A single permittivity is a mean over directions, and the single index and the reflectance follow from the mean electronic permittivity. The principal indices are listed lowest first, and the birefringence is their spread.", "Tensors have x along a and y in the plane of a and b, and a Born tensor is that of the atom at its site's listed position, with a row for each direction of the field. An element's sites are numbered in the structure's order.", "The structure's stability wasn't tested in HSE06.", "The values leave out spin–orbit coupling."], "caution": "Some of these results are doubtful; see the notes after them.", "values": {"electronic_permittivity": 8.51, "refractive_index": 2.92, "principal_refractive_indices": [2.574, 2.845, 3.286], "birefringence": 0.713, "reflectance_below_the_gap": 0.239, "electronic_polarisability_Å3_per_formula_unit": 22.6, "electronic_permittivity_tensor": [[6.63, 0, 0.05], [0, 10.8, 0], [0.05, 0, 8.09]], "born_charges_e": [{"site": "Pd", "mean": 0.7, "tensor": [[-0.33, 0, 0.01], [0, 2.55, 0], [0.13, 0, -0.11]]}, {"site": "Sn", "mean": 2.75, "tensor": [[2.35, 0, -0.02], [0, 3.06, 0], [0.04, 0, 2.83]]}, {"site": "Se1", "mean": -1.57, "tensor": [[-0.68, 0, -0.09], [0, -2.62, 0], [-0.17, 0, -1.42]]}, {"site": "Se2", "mean": -0.95, "tensor": [[-0.4, 0, 0.3], [0, -1.62, 0], [0.42, 0, -0.83]]}, {"site": "Se3", "mean": -0.93, "tensor": [[-0.94, 0, -0.19], [0, -1.38, 0], [-0.42, 0, -0.47]]}]}, "structure": {"cell": {"a": 15.346, "b": 3.754, "c": 9.606, "beta": 107.01}, "sites": [["Pd", "4i", 0.1212, 0, 0.4732], ["Sn", "4i", 0.4132, 0, 0.1876], ["Se", "4i", 0.1328, 0, 0.9952], ["Se", "4i", 0.3135, 0, 0.3605], ["Se", "4i", 0.4131, 0, 0.701]], "relaxed_in": "r²SCAN+rVV10", "starting_structure": "a calculated one from the Alexandria database"}, "ground_state": {"method": "r²SCAN+rVV10", "program": "dft", "energy_above_hull_meV_per_atom": 46, "magnetic_order": "none"}, "notes_on_the_results": {"notes": ["Those differ slightly, which adds to the error of any difference between the runs, and can by itself fail a check.", "The field's first k-mesh was too coarse, so HSE06's response is from a finer one.", "Where the gap without exact exchange is narrow or closed, as it is here, HSE06's electronic permittivity can be far off.", "The remaining notes are on the crystal's structure and ground state.", "At its size, the gap in r²SCAN+rVV10 is typically 20 to 40% too narrow, by our tests, and can be under half the real one."]}, "run_times": {"this_property": ["HSE06 single point (10 atoms, 36 k-points): 18 s on 16 vCPUs (AMD EPYC).", "HSE06 DFPT permittivity and Born charges with their ground state (10 atoms, 36 k-points): 16 min on 32 vCPUs (AMD EPYC).", "r²SCAN DFPT permittivity and Born charges with their ground state (10 atoms, 36 k-points): 2.0 min on 16 vCPUs (AMD EPYC).", "r²SCAN DFPT permittivity and Born charges with their ground state (10 atoms, 96 k-points, further k-points of its own for the field's response): 87 s on 16 vCPUs (AMD EPYC).", "HSE06 DFPT permittivity and Born charges with their ground state (10 atoms, 144 k-points, further k-points of its own for the field's response): 5.0 min on 32 vCPUs (AMD EPYC).", "Together these used 12 vCPU-hours."]}}